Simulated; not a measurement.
{"formula": "KNiP3O9", "space_group": "R3", "property": "band gap", "method": {"name": "HSE06, without phonons or spin–orbit coupling", "program": "dft", "known_error": "In our tests on 44 magnetic insulators of 3d metals, HSE06 missed the measured gap, mostly an edge of absorption, by 0.7 eV on average, and was usually too wide."}, "notes": ["HSE06's band edges were sought on its k-mesh, at points where the ground state's bands lie at or near their edges, and where its own levels pointed to a narrower gap. So a place that symmetry doesn't fix is usually taken from those bands, and is only rough.", "Excitations within a partly filled d shell can absorb light far below this gap.", "Coordinates of k are in the reciprocal axes of the conventional cell.", "The remaining notes are on the crystal's structure and ground state.", "r²SCAN+U can choose the wrong magnetic order, or give one to a crystal that really has none."], "caution": "The crystal's structure or ground state is in some doubt; see the notes after the results.", "structure": {"cell": {"a": 10.107, "c": 6.968}, "sites": [["K", "3a", 0, 0, 0], ["Ni", "3a", 0, 0, 0.4922], ["P", "9b", 0.1051, 0.7615, 0.3592], ["O", "9b", 0.0538, 0.7016, 0.5742], ["O", "9b", 0.0778, 0.89, 0.316], ["O", "9b", 0.1881, 0.0732, 0.6671]], "relaxed_in": "r²SCAN+U (U = 2.4 eV on Ni)", "starting_structure": "a measured one from the Crystallography Open Database"}, "values": {"band_gap_eV": 6.21, "gap_type": "direct", "valence_top_at": "near k = (0, 0, 0.4)", "conduction_bottom_at": "near k = (0, 0, 0.4)", "least_direct_gap_eV": 6.21, "sizes_of_the_largest_moments_within_atomic_spheres_μB": {"Ni": 1.76}}, "ground_state": {"method": "r²SCAN+U", "program": "dft", "energy_above_hull_meV_per_atom": 0, "band_gap_eV": 5.08, "magnetic_order": "ferromagnetic", "kind_of_order_is_decided_in_this_method": false}, "notes_on_the_results": {"notes": ["Both edges belong to the minority spin.", "The remaining notes are on the crystal's structure and ground state.", "The magnetic order is undecided, since the lowest states are too close to rank with confidence."]}, "run_times": {"this_property": ["HSE06 single point with band energies (14 atoms, 3×3×3 k-mesh, bands at 5 k-points, spin-polarised): 45 s on 16 vCPUs (AMD EPYC)."]}}